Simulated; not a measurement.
{"formula": "Mg2Ta2O7", "space_group": "P-1", "property": "quasiparticle band gap", "method": {"name": "G₀W₀ from r²SCAN, without phonons or spin–orbit coupling, but for the values that name the coupling", "program": "dft", "known_error": "In our tests on 47 oxides of early transition metals, G₀W₀ from r²SCAN was nearly always too wide: by 0.3 eV on average against ten band gaps, and by 1.2 against 37 edges of absorption. With Ti, V or Cr that is probably partly because our basis is incomplete."}, "notes": ["For the gap with spin–orbit coupling, each band edge is moved as the coupling moves it in r²SCAN.", "Excitons absorb light below this gap: by some tens of meV in a covalent semiconductor, by up to several tenths of an eV in an oxide, and by 1 to 4 eV where molecular ions or separate groups, such as NO₂⁻ or VO₄³⁻, hold them.", "The DFT code gives the quasiparticle levels, and our own scripts extrapolate them in plane waves and k-points and interpolate them onto a denser mesh of k-points.", "Coordinates of k are in the reciprocal axes of the conventional cell."], "structure": {"cell": {"a": 5.26, "b": 5.095, "c": 5.429, "alpha": 102.3, "beta": 101.92, "gamma": 92.88}, "sites": [["Mg", "2i", 0.034, 0.3414, 0.252], ["Ta", "2i", 0.4194, 0.2073, 0.8087], ["O", "1f", 0.5, 0, 0.5], ["O", "2i", 0.1254, 0.3201, 0.6163], ["O", "2i", 0.2594, 0.9268, 0.9398], ["O", "2i", 0.3279, 0.4743, 0.1276]], "relaxed_in": "r²SCAN", "starting_structure": "a guess, made by putting other elements into another crystal's structure, and relaxing or resizing it with learned potentials"}, "values": {"band_gap_eV": 6.41, "gap_type": "indirect", "valence_top_at": "near k = (0.03, 0.26, 0.15)", "conduction_bottom_at": "zone-boundary point k = (0, 0.5, −0.5)", "least_direct_gap_eV": 6.57, "least_direct_gap_at": "zone-boundary point k = (0, 0.5, −0.5)", "numerical_error_eV": 0.08, "quasiparticle_weight_at_valence_top": 0.77, "quasiparticle_weight_at_conduction_bottom": 0.81, "gap_between_the_same_states_in_r²SCAN_eV": 4.48, "gap_between_the_same_states_with_bare_exchange_eV": 14.9, "band_gap_with_spin_orbit_eV": 6.39, "least_direct_gap_with_spin_orbit_eV": 6.55}, "ground_state": {"method": "r²SCAN", "program": "dft", "energy_above_hull_meV_per_atom": 41, "band_gap_eV": 4.48, "band_gap_with_spin_orbit_eV": 4.47, "magnetic_order": "none"}, "notes_on_the_results": {"notes": ["On 36 k-points, with the screening and the empty bands cut off at 100 eV, G₀W₀'s gap is an unconverged 6.07 eV. Extrapolating the mesh, from 18 and 36 points, changes that by +0.01 eV. Extrapolating the basis, by runs with harder PAW files and cutoffs of up to 260 eV on a coarser mesh, and by a remainder that is fitted to higher cutoffs in small cells, changes it by +0.32 eV. An edge lies between the mesh's points, where the correction is interpolated. The numerical error is about ±0.08 eV, mostly from the basis.", "Spin–orbit coupling changes r²SCAN's gap by under 0.02 eV.", "The remaining notes are on the crystal's structure and ground state.", "The crystal's relaxation began in space group P-1 with 22 atoms in the primitive cell, and ended within 0.03 Å of a smaller cell in that group."]}, "run_times": {"this_property": ["G₀W₀@r²SCAN quasiparticle energies with their ground state, 5 runs (11 atoms): from 9 s (4 k-points, 358 bands, 100 eV screening cutoff) to 64 s (4 k-points, 1,376 bands, 260 eV screening cutoff) on 4 vCPUs (AMD EPYC), summing to 2.2 min.", "G₀W₀@r²SCAN quasiparticle energies with their ground state (11 atoms, 36 k-points, 358 bands, 100 eV screening cutoff): 17 s on 16 vCPUs (AMD EPYC).", "r²SCAN single point with band energies, 2 runs (11 atoms, 75 k-points): 7 s (bands at 2 k-points) and 10 s (bands at 24 k-points) on 4 vCPUs (AMD EPYC).", "r²SCAN+SOC single point with band energies (11 atoms, 75 k-points, with a search for the band edges over many further k-points): 11 s on 16 vCPUs (AMD EPYC).", "Together these used 17 vCPU-minutes."]}}